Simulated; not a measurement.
{"material": "amorphous In₈₁Mg₁₉ oxide", "nominal_atomic_percent": {"In": 33.68, "Mg": 7.9, "O": 58.42}, "how_its_cells_were_made": "The learned potential PET-MAD-S 1.6 cooled 6 melts of about 101 atoms (starting temperature 3100 to 3500 K) at 67 to 210 K/ps, with its pressure corrected to DFT's, to 45% of their starting temperature, and then to 300 K in a few ps. VASP, in r²SCAN+rVV10 without spin, then relaxed each glass's atoms and volume at 0 K. Springs kept the hot anions from pairing. So fast a quench leaves more disorder than a real glass has, and the composition may really crystallise or unmix.", "cell": "Number 1 of 6. One cell's values scatter about the glass's.", "atoms_in_the_cell": {"In": 34, "Mg": 8, "O": 59}, "structure": {"method": "A learned potential's quench, last relaxed in r²SCAN+rVV10 by our DFT code.", "cubic_cell_side_angstrom": 10.984, "positions_angstrom": {"In": [[3.87, 4.22, 2.65], [6.05, 4.18, 7.91], [5.5, 9.2, 4.14], [0.18, 3.91, 8.01], [3.01, 2.04, 8.27], [7.64, 3.63, 2.66], [9.31, 6.79, 3.69], [0.87, 7.75, 6.83], [8.64, 6.22, 7.99], [5.62, 9.84, 10.49], [10.15, 1.19, 3.6], [5.5, 0.81, 2.51], [3.25, 5.65, 7.68], [1.19, 4.52, 4.71], [4.85, 2.59, 5.47], [5.78, 2.16, 10.54], [2.86, 10.28, 5.8], [4.0, 7.25, 1.08], [8.83, 3.96, 10.56], [8.12, 0.85, 8.24], [8.64, 0.87, 0.71], [8.46, 9.15, 6.07], [2.66, 9.65, 2.26], [10.95, 0.45, 6.85], [6.42, 5.91, 10.75], [2.3, 1.54, 3.57], [9.14, 8.72, 9.5], [2.81, 1.53, 0.46], [8.68, 3.68, 5.9], [6.38, 5.91, 4.87], [5.49, 7.8, 7.5], [0.69, 6.64, 10.01], [0.16, 3.95, 1.68], [2.43, 9.47, 9.34]], "Mg": [[5.37, 10.79, 7.41], [1.3, 6.71, 2.35], [10.49, 9.15, 1.4], [7.48, 8.68, 1.48], [2.9, 4.6, 10.74], [3.16, 7.02, 4.75], [7.62, 1.1, 5.38], [0.23, 9.36, 4.38]], "O": [[0.9, 8.6, 2.63], [7.33, 5.31, 6.68], [9.29, 1.77, 6.74], [10.94, 5.55, 3.11], [9.19, 4.24, 8.45], [1.83, 4.78, 9.01], [9.51, 10.18, 8.0], [3.91, 0.94, 6.72], [9.8, 10.88, 2.03], [7.57, 8.06, 7.64], [7.71, 4.99, 1.13], [8.23, 5.1, 4.17], [4.67, 6.49, 5.99], [8.49, 2.37, 4.15], [3.68, 10.7, 3.76], [1.08, 2.14, 7.55], [9.43, 2.82, 1.47], [7.15, 10.7, 6.63], [4.58, 5.24, 0.84], [2.24, 7.49, 8.58], [7.16, 7.87, 4.61], [4.03, 7.99, 3.08], [3.31, 9.09, 0.32], [5.93, 7.88, 0.46], [1.68, 0.47, 1.84], [6.7, 3.92, 9.83], [8.2, 6.79, 9.95], [7.85, 9.91, 10.84], [10.59, 4.48, 6.07], [1.09, 0.29, 4.88], [3.97, 2.19, 2.27], [3.0, 3.21, 4.64], [4.66, 9.34, 8.72], [10.11, 7.91, 5.36], [3.86, 2.9, 10.05], [9.6, 10.59, 4.97], [5.9, 1.11, 4.48], [5.15, 6.07, 8.76], [1.93, 8.52, 5.15], [8.8, 1.86, 9.93], [0.52, 2.78, 3.52], [5.67, 4.19, 3.83], [2.6, 5.67, 3.41], [1.91, 5.98, 6.12], [6.9, 1.98, 1.38], [4.77, 9.29, 6.07], [4.11, 3.7, 7.27], [2.08, 3.49, 1.13], [9.12, 7.96, 2.08], [6.74, 2.69, 6.57], [6.16, 0.71, 9.06], [2.1, 6.39, 0.58], [2.42, 0.53, 9.66], [10.46, 7.14, 8.25], [10.68, 4.93, 10.83], [6.45, 9.95, 2.51], [1.41, 9.91, 7.42], [0.0, 8.64, 10.55], [4.79, 0.46, 0.5]]}}, "density": {"method": "The volume that VASP's r²SCAN+rVV10 gave after the learned potential's quench.", "known_error": "It was 4% from the measured density (root mean square) in 45 oxide glasses and dense films.", "g_per_cm3": 6.32}, "thermal_conductivity": {"method": "Calculated by the harmonic theory of Allen and Feldman, in r²SCAN+rVV10 without spin, by our plane-wave PAW DFT code. That relaxed the cell's atoms again at its volume, to 0.003 eV/Å, and found its force constants by perturbation theory, at 500 eV and Γ. They were interpolated to 4×4×4 wavevectors, with the long-ranged forces of the Born charges. A mode's diffusivity sums its couplings to the others by the heat flux, and we gave that sum's delta function a Gaussian's standard deviation of 1 meV, which is four spacings of the lower half of the modes. The modes have Bose–Einstein statistics, and the structure is frozen at every temperature. Anharmonicity, the long free paths of sound waves, any electrons' heat and a film's interfaces are left out.", "known_error": "It usually reads low, and it failed its check on films. For about 55 bulk oxide glasses at room temperature, it gave a median 0.8 of the measured value, and 0.65 to 1.1 for eight in ten. About a quarter of those were measured as diffusivities, which we multiplied by our own heat capacities. For 19 oxide and nitride films the median was 0.8 too, but that range was 0.5 to 1.6, and it predicted the changes between one laboratory's films no better than assuming none. In–Zn and In–Ga–Zn oxides read 0.45 to 0.75, and no oxide of Hf or Zr could be checked. Other temperatures are nearly unchecked, and the cold values can be much lower still, as Si₃N₄'s was at 100 K.", "at_300_k_w_per_m_k": 0.814, "along_x_y_and_z_at_300_k_w_per_m_k": [0.793, 0.813, 0.834], "by_temperature_w_per_m_k": {"100 K": 0.441, "150 K": 0.588, "200 K": 0.693, "250 K": 0.764, "300 K": 0.814, "400 K": 0.873, "500 K": 0.905, "600 K": 0.923}}, "dielectric_response": {"method": "Perturbation theory in r²SCAN+rVV10 by our DFT code, on a shifted 2×2×2 mesh, with the ions' part from the harmonic modes at Γ. One soft mode can dominate that part in a cell.", "known_error": "These weren't themselves checked against measurements. In 356 oxide cells both constants were a median 2% above those of a method in VASP, whose static constant erred by about 25% against measured oxides. That one was 1.6 to 1.8 times too high for five of nine films with much La or Zr, and only 0.4 to 0.6 of the four highest measured constants, those of Nb₂O₅, SrTa₂O₆, LaLuO₃ and a bismuth borate.", "electronic_dielectric_constant": 4.28, "static_dielectric_constant": 15.0, "mean_born_charges_e": {"In": 3.21, "Mg": 2.03, "O": -2.12}}, "notes_on_the_results": {"remarks": ["1 of the 6 melts showed Bragg peaks at first, and ended amorphous only when cooled again, faster."]}, "run_times": ["r²SCAN+rVV10 relaxation, perturbation theory with a field and Allen–Feldman sums in our DFT code (101 atoms): 646 s on 16 vCPUs (AMD EPYC)."]}